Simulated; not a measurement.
{"material": "amorphous Mo₇₀W₃₀", "family": "amorphous metals", "design": {"base": "Mo", "second": "W", "second_percent": 30, "third": null, "third_percent": 0, "fourth": null, "fourth_percent": 0}, "nominal_atomic_percent": {"Mo": 70.0, "W": 30.0}, "method": "One cell of this glass, which learned potentials quenched from the melt and DFT then relaxed. One cell's values scatter about the glass's. So fast a quench leaves more disorder than a real glass has, and the composition may really crystallise or unmix. VASP then calculated the cells in r²SCAN at one k-point, without spin. A cell counts as relaxed if no force is over 0.15 eV/Å. For the moduli, our DFT code relaxed the atoms of this cell further, to a tolerance of 0.01 eV/Å, in r²SCAN at one k-point, at VASP's volume and with spin treated as in VASP. No atom moved by more than 0.03 Å. Our DFT code then relaxed the atoms again under each of six strains, at ±1%. A cell gives no moduli if an atom then moves by over 0.15 Å. One k-point is coarse for a metal, so a finer mesh could move the moduli either way. The moduli are Voigt's averages, an upper bound. Neighbours are counted within the mean of their solid-angle shells, and their means are over the atoms. The mean bond length averages each kind of bond's median. The formation energy is from the elements' crystals and molecules, whose runs had their own cutoff and k-meshes, with no correction.", "check_against_measurements": {"summary": "Against measurements on amorphous metals, this method's mean error, and its root-mean-square error in a change, were: density 3% high and 9% (31 cases); Young's modulus 9% low and 17% (58 cases, and 2 with no value). Over amorphous materials of all sorts, they were 1% high and 2% for 50 bond lengths, and 1% high and 13% for 53 coordination numbers. No formation energy or thermal conductivity was compared. Magnetisations were compared almost only for alloys rich in Fe, Co and Ni. The spins start parallel, so a dilute alloy can keep a moment here and really be no ferromagnet, as Co₄₅Y₅₅ did, with 0.12 T. Moduli for which DFT relaxed the atoms under strain, as here, weren't compared with measurements. In those that were, a learned potential proposed how the atoms shift, which relaxes them less fully, and so gives stiffer values. So this record's method is probably further below measured moduli, on average, than that comparison shows.", "properties": {"density": {"bar": "missed, with an error in a change of 9%, against a bar of 5.5% and 80% for predicting no change", "least_change_taken_as_resolved": "10%"}, "Young's modulus": {"bar": "unchecked", "least_change_taken_as_resolved": "22%"}}}, "atoms_in_the_cell": {"Mo": 70, "W": 30}, "density_g_per_cm3": 12.523, "youngs_modulus_gpa": 147.956, "mean_coordination": 12.84, "mean_bond_length_angstrom": 2.879, "formation_energy_ev_per_atom": 0.356, "bulk_modulus_gpa": 253.626, "shear_modulus_gpa": 52.737, "failures": [], "structure_from_the_learned_potential": {"cubic_cell_side_angstrom": 11.744, "positions_angstrom": {"Mo": [[1.52, 8.192, 7.151], [6.998, 9.054, 10.285], [10.593, 4.669, 5.245], [1.325, 2.158, 10.989], [1.86, 4.862, 9.544], [10.542, 0.779, 7.572], [11.459, 2.419, 3.206], [4.718, 5.199, 9.273], [6.751, 3.612, 8.421], [1.036, 4.317, 0.786], [3.726, 5.587, 4.624], [2.676, 4.053, 6.741], [4.888, 7.166, 2.076], [11.051, 0.331, 0.63], [6.557, 0.421, 1.595], [8.66, 11.089, 6.793], [11.486, 7.173, 8.962], [3.827, 0.157, 2.623], [4.085, 0.887, 11.539], [5.236, 10.033, 3.569], [6.621, 1.951, 4.042], [2.521, 11.408, 4.777], [10.929, 11.535, 4.991], [3.195, 5.975, 11.715], [5.098, 3.241, 6.421], [0.418, 9.295, 4.91], [6.516, 11.538, 10.762], [0.358, 4.975, 7.227], [3.522, 6.468, 6.999], [5.959, 5.041, 0.444], [2.12, 6.48, 2.309], [9.315, 5.43, 0.298], [5.369, 8.034, 8.192], [9.821, 3.212, 7.64], [3.649, 2.818, 9.11], [11.414, 9.548, 11.663], [10.759, 7.217, 6.454], [3.674, 4.502, 2.257], [8.48, 3.807, 10.35], [6.597, 10.594, 8.22], [10.465, 1.858, 10.064], [9.194, 1.065, 2.602], [1.546, 9.509, 9.563], [1.18, 6.75, 4.727], [0.571, 2.218, 5.746], [2.67, 8.485, 0.291], [7.25, 1.452, 6.586], [7.791, 11.245, 4.182], [2.843, 7.425, 9.401], [10.441, 3.008, 0.796], [5.126, 0.092, 5.66], [3.606, 3.528, 11.568], [9.47, 7.909, 10.405], [2.831, 9.185, 2.878], [5.08, 7.481, 10.964], [6.112, 2.524, 10.928], [0.479, 8.377, 2.276], [1.182, 11.221, 7.128], [7.802, 6.122, 2.499], [8.211, 6.595, 5.307], [0.142, 11.508, 9.785], [6.086, 4.554, 3.885], [3.401, 8.881, 5.48], [8.035, 1.304, 9.013], [9.026, 4.021, 3.382], [5.102, 2.494, 1.916], [7.296, 7.619, 0.542], [10.167, 10.037, 2.769], [7.217, 6.273, 9.767], [7.84, 3.998, 5.886]], "W": [[9.451, 1.924, 5.128], [6.554, 9.197, 6.027], [2.631, 0.34, 9.372], [9.257, 10.742, 9.827], [3.776, 10.275, 7.531], [5.163, 9.817, 0.933], [10.85, 9.691, 7.757], [6.348, 5.984, 6.901], [1.464, 4.16, 3.942], [0.419, 6.833, 11.511], [5.219, 0.966, 8.533], [5.637, 7.29, 4.547], [8.531, 1.192, 11.667], [8.406, 8.262, 7.91], [9.329, 9.185, 5.313], [11.086, 4.563, 9.976], [9.144, 5.624, 7.994], [2.116, 11.048, 0.358], [8.457, 10.209, 0.74], [0.829, 2.366, 8.373], [10.199, 7.301, 3.875], [11.265, 5.483, 2.449], [0.758, 11.406, 2.706], [3.643, 2.485, 4.34], [4.325, 10.056, 10.13], [7.601, 3.237, 1.459], [7.6, 8.754, 3.079], [3.016, 1.346, 6.799], [9.82, 7.756, 1.308], [2.102, 1.982, 1.9]]}}, "structure_relaxed_by_dft": {"cubic_cell_side_angstrom": 11.749, "positions_angstrom": {"Mo": [[1.554, 8.156, 7.188], [7.031, 9.045, 10.257], [10.614, 4.634, 5.198], [1.318, 2.124, 10.936], [1.827, 4.881, 9.458], [10.547, 0.761, 7.548], [11.498, 2.396, 3.178], [4.727, 5.243, 9.333], [6.74, 3.618, 8.436], [1.05, 4.318, 0.77], [3.751, 5.579, 4.623], [2.628, 4.063, 6.728], [4.909, 7.17, 2.048], [11.14, 0.363, 0.682], [6.579, 0.296, 1.675], [8.61, 11.123, 6.728], [11.495, 7.151, 8.995], [3.776, 0.163, 2.619], [4.098, 0.879, 11.541], [5.211, 10.005, 3.58], [6.667, 1.997, 4.063], [2.517, 11.415, 4.797], [10.931, 11.53, 4.968], [3.112, 5.97, 11.744], [5.065, 3.312, 6.441], [0.421, 9.294, 4.918], [6.499, 11.507, 10.775], [0.284, 4.922, 7.231], [3.594, 6.443, 7.015], [5.987, 5.064, 0.412], [2.113, 6.476, 2.363], [9.296, 5.366, 0.318], [5.282, 8.063, 8.21], [9.78, 3.18, 7.662], [3.679, 2.873, 9.078], [11.507, 9.608, 0.007], [10.798, 7.19, 6.462], [3.733, 4.522, 2.247], [8.419, 3.774, 10.329], [6.576, 10.581, 8.21], [10.516, 1.878, 10.093], [9.199, 1.054, 2.596], [1.551, 9.476, 9.561], [1.238, 6.787, 4.783], [0.545, 2.226, 5.755], [2.625, 8.533, 0.34], [7.266, 1.507, 6.625], [7.689, 11.305, 4.153], [2.818, 7.374, 9.488], [10.428, 3.045, 0.798], [5.163, 0.092, 5.65], [3.61, 3.517, 11.551], [9.511, 7.866, 10.395], [2.831, 9.163, 2.925], [5.057, 7.484, 11.029], [6.089, 2.429, 10.936], [0.482, 8.406, 2.301], [1.153, 11.213, 7.126], [7.775, 6.148, 2.526], [8.238, 6.602, 5.327], [0.071, 11.43, 9.766], [6.088, 4.543, 3.893], [3.427, 8.858, 5.503], [8.079, 1.299, 9.06], [9.02, 4.003, 3.361], [5.122, 2.459, 1.928], [7.336, 7.617, 0.516], [10.144, 10.087, 2.764], [7.196, 6.297, 9.733], [7.847, 4.04, 5.89]], "W": [[9.481, 1.927, 5.131], [6.522, 9.168, 6.034], [2.599, 0.349, 9.334], [9.22, 10.695, 9.744], [3.809, 10.385, 7.502], [5.026, 9.844, 0.918], [10.838, 9.7, 7.672], [6.335, 6.04, 6.917], [1.487, 4.123, 3.927], [0.379, 6.792, 11.554], [5.225, 0.983, 8.548], [5.702, 7.266, 4.479], [8.565, 1.122, 11.695], [8.424, 8.257, 7.871], [9.321, 9.217, 5.285], [11.044, 4.564, 10.001], [9.141, 5.621, 7.996], [2.094, 11.094, 0.301], [8.48, 10.164, 0.666], [0.844, 2.363, 8.359], [10.201, 7.322, 3.866], [11.307, 5.466, 2.465], [0.792, 11.405, 2.719], [3.653, 2.473, 4.315], [4.276, 10.04, 10.144], [7.596, 3.212, 1.396], [7.614, 8.782, 3.08], [3.014, 1.368, 6.764], [9.862, 7.736, 1.308], [2.114, 2.025, 1.854]]}}, "run_times": ["tight r²SCAN relaxation in our DFT code, 5 runs (100 atoms): 23 to 110 s each on 16 vCPUs (AMD EPYC, Intel Xeon).", "r²SCAN relaxations in our DFT code at a strain of each sign, 28 runs (100 atoms): 62 to 224 s each on 16 vCPUs (AMD EPYC, Intel Xeon)."]}